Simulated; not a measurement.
{"formula": "Sr2YS3", "space_group": "P-3m1", "property": "orbital make-up of the electronic states", "method": {"name": "r²SCAN, with Löwdin's projections of the states", "program": "our DFT code", "known_error": "In our tests on 61 crystals, our DFT code and VASP agreed within 0.05 eV on a centre and 1 point on a share nine times in ten, but another choice of orbitals often changes a share by 10 to 60% of itself, and typically moves a centre by 0.1 eV, or by 0.3 for an early metal's d and 0.7 for a metal's p."}, "notes": ["Our DFT code projects the states on free atoms' orbitals, made orthogonal by Löwdin's method, and our own script averages over energy, so counts and shares are approximate.", "A shell's centre is the mean energy of the middle 80% of its filled states, over all its element's atoms, and its marks are the means around their 10% and 90% points. Its count includes its share of the bonds, so a formally empty shell has one too.", "Energies are from the Fermi level, and states are counted down to −17 eV. A shell may have gaps between its marks, so its centre is a mean and needn't be a level. Weight in a distant band can pull a mark far out, and the centre too.", "Densities of states are of both spins, and are converged to about 5%, except beside narrow peaks and in dips. Those at the Fermi level are averaged over about 0.1 eV, so beside a steep edge they take in its tail.", "The rest of the states lies in shells that aren't named, such as most elements' outer s, or in no orbital, as between the atoms. Most metals' empty p shells aren't projected on, so their neighbours' counts and shares take in part of that weight.", "The empty d shell of Sr is projected on for the shares, and not for the counts.", "The d shells of Sr and Y are wide enough to take in part of the neighbours' states, so their weight in the filled states and at the Fermi level can be too high."], "structure": {"cell": {"a": 4.102, "c": 10.257}, "sites": [["Sr", "2d", "1/3", "2/3", 0.3274], ["Y", "1a", 0, 0, 0], ["S", "1b", 0, 0, 0.5], ["S", "2d", "1/3", "2/3", 0.8507]], "relaxed_in": "r²SCAN", "starting_structure": "a calculated one from the Open Quantum Materials Database"}, "values": {"filled_shells": {"Y 4d": {"electrons_per_atom": 2.0, "centre_eV": null, "lower_mark_eV": null, "upper_mark_eV": -0.2}, "S 3p": {"electrons_per_atom": 5.1, "centre_eV": -4.63, "lower_mark_eV": -5.7, "upper_mark_eV": -3.8}}, "states_at_the_fermi_level_per_eV_per_atom": 0.23, "mean_states_per_eV_per_atom_in_ranges_from_the_fermi_level": {"−1.5 to 0 eV": 0.11, "−0.3 to 0 eV": 0.23, "0 to 0.3 eV": 0.29, "0 to 1.5 eV": 0.4}, "shares_at_the_fermi_level_percent": {"Y 4d": 58, "Sr 4d": 28, "S 3p": 8, "the rest": 6}, "states_at_the_fermi_level_per_eV_per_atom_of_its_element": {"Sr 4d": 0.2, "Y 4d": 0.81, "S 3p": 0.036}}, "ground_state": {"method": "r²SCAN", "program": "our DFT code", "energy_above_hull_meV_per_atom": 30, "magnetic_order": "none"}, "notes_on_the_results": {"notes": ["Part of Y 4d lies far down, among the s bands, which pull its lower mark down to −11.6 eV, and can pull its centre too, which comes out at −4.20 eV, so neither is given as a value.", "Within 1.5 eV of the Fermi level the density of states, per eV and atom and averaged over about 0.1 eV, is highest (0.60) at the upper end of that range. Unaveraged, it is under 0.002, as in a gap or a very light band, from about −3.23 to −0.98 eV."]}, "run_times": {"this_property": ["Our DFT code, r²SCAN single point with density of states, 2 runs (6 atoms, 400 k-points, 2,527-point k-mesh for the density of states): 7 to 12 s each on 16 vCPUs (AMD EPYC).", "Of these, the runs added for the analysis of the shells (methods run: r²SCAN) used 1.9 vCPU-minutes.", "Of these, the runs added for the analysis of the Fermi level (methods run: r²SCAN) used 3.2 vCPU-minutes.", "A calculation may also rest on runs that weren't added for it."]}}